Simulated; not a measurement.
{"formula": "NaNbB4", "space_group": "P6/mmm", "property": "orbital make-up of the electronic states", "method": {"name": "r²SCAN, with Löwdin's projections of the states", "program": "our DFT code", "known_error": "In our tests on 61 crystals, our DFT code and VASP agreed within 0.05 eV on a centre and 1 point on a share nine times in ten, but another choice of orbitals often changes a share by 10 to 60% of itself, and typically moves a centre by 0.1 eV, or by 0.3 for an early metal's d and 0.7 for a metal's p."}, "notes": ["Our DFT code projects the states on free atoms' orbitals, made orthogonal by Löwdin's method, and our own script averages over energy, so counts and shares are approximate.", "A shell's centre is the mean energy of the middle 80% of its filled states, over all its element's atoms, and its marks are the means around their 10% and 90% points. Its count includes its share of the bonds, so a formally empty shell has one too.", "Energies are from the Fermi level, and states are counted down to −17 eV. A shell may have gaps between its marks, so its centre is a mean and needn't be a level. Weight in a distant band can pull a mark far out, and the centre too.", "Densities of states are of both spins, and are converged to about 5%, except beside narrow peaks and in dips. Those at the Fermi level are averaged over about 0.1 eV, so beside a steep edge they take in its tail.", "The rest of the states lies in shells that aren't named, such as most elements' outer s, or in no orbital, as between the atoms. Most metals' empty p shells aren't projected on, so their neighbours' counts and shares take in part of that weight."], "values": {"filled_shells": {"Nb 4d": {"electrons_per_atom": 3.9, "centre_eV": -3.73, "lower_mark_eV": -8.8, "upper_mark_eV": -0.8}, "B 2p": {"electrons_per_atom": 2.5, "centre_eV": -3.84, "lower_mark_eV": -8.6, "upper_mark_eV": -1.3}}, "states_at_the_fermi_level_per_eV_per_atom": 0.063, "mean_states_per_eV_per_atom_in_ranges_from_the_fermi_level": {"−1.5 to 0 eV": 0.25, "−0.3 to 0 eV": 0.12, "0 to 0.3 eV": 0.049, "0 to 1.5 eV": 0.13}, "shares_at_the_fermi_level_percent": {"B 2p": 51, "Nb 4d": 43, "the rest": 6}, "states_at_the_fermi_level_per_eV_per_atom_of_its_element": {"Nb 4d": 0.16, "B 2p": 0.048}}, "structure": {"cell": {"a": 3.051, "c": 7.674}, "sites": [["Na", "1a", 0, 0, 0], ["Nb", "1b", 0, 0, 0.5], ["B", "4h", "1/3", "2/3", 0.2826]], "relaxed_in": "r²SCAN", "starting_structure": "a calculated one from the Open Quantum Materials Database"}, "ground_state": {"method": "r²SCAN", "program": "our DFT code", "energy_above_hull_meV_per_atom": 21, "magnetic_order": "none"}, "notes_on_the_results": {"notes": ["Within 1.5 eV of the Fermi level the density of states, per eV and atom and averaged over about 0.1 eV, is highest (0.56) at −1.30 eV. It stays above half of that from −2.63 to −1.07 eV, which reaches beyond those 1.5 eV. Within 1.5 eV of the Fermi level it is lowest (0.045) at +0.20 eV."]}, "run_times": {"this_property": ["Our DFT code, r²SCAN single point with density of states (6 atoms, 845 k-points, 5,625-point k-mesh for the density of states): 13 s on 4 vCPUs (Intel Xeon)."]}}